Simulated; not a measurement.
{"formula": "Ti3SiN2", "space_group": "P6_3/mmc", "property": "dilute substitutional solute", "of": {"solute": "B", "on_the_site_of": "N"}, "method": {"name": "r²SCAN supercell, relaxed in a fixed cell and corrected for its strain", "program": "dft", "known_error": "In pure non-magnetic metals, plain r²SCAN missed 22 measured heats of solution by 0.13 eV on average and up to 0.5, 32 changes of volume by 0.6 Å³ and up to 3.8, with transition metals' the worst, and 18 bindings with a vacancy by 0.07 eV and up to 0.2, and all three heats at saturation were 0.3 to 0.7 eV too high; no compound was checked."}, "notes": ["One atom of B took the place of one of N in a supercell of 108 atoms that repeats every 8.9 Å, and the atoms were relaxed in the fixed cell."], "structure": {"cell": {"a": 2.97, "c": 17.755}, "sites": [["Ti", "2a", 0, 0, 0], ["Ti", "4f", "1/3", "2/3", 0.1366], ["Si", "2b", 0, 0, 0.25], ["N", "4f", "1/3", "2/3", 0.569]], "relaxed_in": "r²SCAN", "starting_structure": "a calculated one from the Open Quantum Materials Database"}, "values": {"replaces": "N", "heat_of_solution_from_its_element_eV": -0.2, "chemical_potential_of_the_replaced_atom_for_that_heat_from_its_element_eV": -2.68, "heat_of_solution_at_saturation_eV": 0.87, "change_of_volume_Å3_per_solute_atom": 3.9}, "ground_state": {"method": "r²SCAN", "program": "dft", "energy_above_hull_meV_per_atom": 42, "magnetic_order": "none"}, "notes_on_the_results": {"notes": ["Its heat of solution on N is −0.20 eV, counted from α-rhombohedral B (space group R-3m), so dissolving it gives off heat. By these energies the host lies above a mixture of other phases, and so can't grow in equilibrium. The conditions that those would set stand in for its growth, and of them the one that favours the solute most is taken, with a chemical potential, counted from the element at 0 K, of −2.68 eV for N, in equilibrium with solid TiN from the Materials Project, solid TiSi from the Materials Project and solid Ti₅Si₃N (structure by analogy). At saturation the heat on N is 0.87 eV, with chemical potentials, counted from the elements at 0 K, of −1.07 eV for B and −2.68 eV for N, in equilibrium with solid TiN from the Materials Project, solid TiSi from the Materials Project, solid TiB₂ from the Materials Project and solid Ti₅Si₃N (structure by analogy). That heat depends on how stable solid Ti₅Si₃N really is, for which only a predicted structure was used. The higher the heat at saturation, the less dissolves there. The other elements' sites weren't calculated, and may be cheaper. The host lies 42 meV per atom above its competing phases of other formulas, and is taken as level with them for the chemical potentials, which is a convention: setting them by the host and some of those phases could move a heat by many times that much.", "Relaxing moves the nearest atoms: 6 Ti by 0.03 Å outwards on average. The B ends 0.06 Å off the site, and as nearest neighbours has 6 Ti at 2.13 Å. By the cell's stress and the host's bulk modulus, each atom of B would swell the crystal by 3.9 Å³, or 34% of a mean atom's volume. This state has no moments, and no run started with one on the solute.", "No site between the atoms was calculated. The cell was relaxed again after the B had been pushed 0.3 Å off its place, so that no symmetry could hold it. That gained no more than 0.02 eV. A lower form may still have been missed. Zero-point motion and the entropy of vibrations are left out."]}, "run_times": {"this_property": ["Choice of a supercell: 1 s on 16 vCPUs (AMD EPYC).", "r²SCAN single point, 5 runs: from 7 s (12 atoms, 1,764 k-points) to 6.9 min (108 atoms, 196 k-points) on 16 vCPUs (Intel Xeon), summing to 9.2 min.", "r²SCAN relaxation in a fixed cell, 3 runs (108 atoms, 18 k-points): from 77 s to 82 s (both of those: 5 steps) on 16 vCPUs, summing to 4.0 min.", "Together these used 3.5 vCPU-hours.", "Its runs, timed or not, include those on the perfect crystal, but not any shared ones behind its elements' energies and its competing phases."]}}